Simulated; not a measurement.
{"film": "amorphous Ge₂As₃Se₅", "guest": "Au", "method": "Plane-wave PAW DFT in our DFT code, at Γ, in fixed periodic cells with one added atom of the guest. Many starts were proposed by a learned potential, and r²SCAN found every structure here, with a cutoff of 330 eV, coarse grids and a held total spin. Energies are single points at those structures, with a free spin and the program's search for lower electronic states, in r²SCAN, r²SCAN+rVV10 and PBEsol at 570 eV, and in HSE06 and DD-PBE0 at 510 eV. (The cutoffs are smooth, and the program's warnings quote their upper ends, 10% higher.) Another method may prefer another site, spin or path than r²SCAN's. DD-PBE0 is PBE0 with 1/ε∞ of exact exchange, here 0.14. A full shell with a wide gap was tested for a magnetic state only in r²SCAN. There is no spin–orbit coupling, and no thermal or zero-point term. A cell's highest filled and lowest empty Kohn–Sham levels are given where they lie at the guest, shifted for its images, which can put them outside the gap.", "cells": "The film is modelled by 6 periodic cells, with no surface, which were chosen from 10 for a low energy and a wide gap. First a learned NEP potential quenched them from the melt at a median rate of about 0.5 K/ps under 0.3 GPa, and the learned PET-MAD-S 1.6 annealed those. r²SCAN, in an earlier build of our DFT code, then aged each by keeping whichever of over 100 local disturbances lowered it, and r²SCAN+rVV10 relaxed it to zero stress. This record uses 2 of them.", "check_against_measurements": "We found no measured energy of solution or charge level to check these against. In As₂Se₃, cells with Cu, Ag or Au are stablest at −1 at mid-gap, while tracers of all three drift as about +1 in the real glass. In HSE06, +1 lies under 0.1 eV higher (4% of the gap or less). The guest's Bader charge is nearly the same at both, so the glass holds the two further electrons. Ten ions' bonds in silica, two silicate glasses and As₂Se₃ were a mean of 3.7% from those in X-ray absorption, and mostly too long, which missed our mark of 3%. The measured ions have compensating charges nearby, which these lack, and six are in a glass of another composition.", "known_errors": "Cells scatter by a median 0.14 eV, and in 10 trials another seed's first search moved the stablest energy by a mean of 0.15 eV (each about 6% of a typical one), and at worst by 0.65 eV. In cells four times as large, 9 energies at charge +1 moved by a mean of 0.02 eV (about 1%), 16 at +2 by 0.10 eV (2%), and 10 at higher charges by 0.25 eV (5%), and at worst by 0.53 eV. About a tenth of charged sites have a potential that is centred away from the guest, and can be further off. VASP's r²SCAN, at the same structures, differed from 21 energies of solution by a mean of 0.04 eV (1.5%). A search twice as hard found a site over 0.1 eV lower for 16 of 81 charges, and ended that much higher for 3. Real films have rarer and deeper sites, and other defects, than a few small cells do, and their density may differ.", "film_alone": {"atoms_in_a_cell": {"As": 30, "Ge": 20, "Se": 50}, "density_g_per_cm3": 4.48, "r²SCAN_permittivity_at_Γ_as_a_median_of_three_cells": {"static": 9.21, "optical": 6.99}, "gap_at_Γ_eV": {"r²SCAN": 1.32, "r²SCAN+rVV10": 1.31, "PBEsol": 1.06, "HSE06": 1.78, "DD-PBE0": 1.85}, "flaws_summed_over_these_cells": {"As with 4 bonds": 1, "Ge with 3 bonds": 2, "Ge with 2 bonds": 2, "Se with 3 bonds": 3, "Se with 1 bonds": 2}}, "definitions": "An energy of solution is that of moving one atom from its own crystal (fcc Au, relaxed in each semilocal method on a dense mesh), or from the vacuum, to the lowest site found in a cell. Any electrons go to or from the middle of that method's gap. A real contact sets another Fermi level, and each eV higher adds the charge × 1 eV, so a negative energy needn't mean that the metal dissolves. A charge is the whole cell's, and needn't be the guest's oxidation state. Its images are corrected by Kumagai and Oba's scheme. Charges from −1 to +3 were tried. A learned potential relaxed over 100 starts in a cell, in its voids and its bonds, and at each charge r²SCAN relaxed the lowest few and some others. The guest replaces no atom, so a slow reaction with the film could end lower. A charge has values only if r²SCAN leaves no loose electron, hole or spin in the film in at least half of the cells, though the film's own bonds may take up or give a pair of electrons. A level under 0 or over the gap lies in a band. Two of the film's atoms count as bonded up to 0.33 Å over their covalent radii's sum, unless both are Si, Ge, B or P and they share two or more N, O or C neighbours. A bond is listed as broken or made only if their distance also changes by over 0.5 Å, and a metal's contacts with metals, Si or Ge aren't listed.", "stablest_charge_at_mid-gap": {"r²SCAN": "−1", "r²SCAN+rVV10": "−1", "PBEsol": "+1", "HSE06": "−1", "DD-PBE0": "−1"}, "its_mean_energy_of_solution_eV": {"from_its_crystal": {"r²SCAN": 0.33, "r²SCAN+rVV10": 0.3, "PBEsol": 0.2}, "from_the_free_atom": {"r²SCAN": -3.1, "r²SCAN+rVV10": -3.51, "PBEsol": -3.53, "HSE06": -2.48, "DD-PBE0": -2.59}}, "references'_moments_μB": {"the_free_atom": 1.0}, "mean_charge_levels_over_the_valence_edge_eV": {"r²SCAN": {"+3/+1": -0.24, "+1/−1": 0.58}, "r²SCAN+rVV10": {"+3/+1": -0.25, "+1/−1": 0.57}, "PBEsol": {"+3/+1": -0.31, "+1/−1": 0.55}, "HSE06": {"+3/+1": -0.04, "+1/−1": 0.89}, "DD-PBE0": {"+3/+1": -0.01, "+1/−1": 0.9}}, "methods_agree_on": {"the_stablest_charge": false, "the_sign_from_its_crystal": true, "the_sign_from_the_free_atom": true}, "by_charge": {"−1": {"mean_from_its_crystal_eV": {"r²SCAN": 0.33, "r²SCAN+rVV10": 0.3, "PBEsol": 0.25}, "mean_from_the_free_atom_eV": {"r²SCAN": -3.1, "r²SCAN+rVV10": -3.51, "PBEsol": -3.48, "HSE06": -2.48, "DD-PBE0": -2.59}, "r²SCAN_lowest_sites": {"cell 1": {"from_its_crystal_eV": 0.41, "charge_correction_in_that_eV": 0.12, "film's_bonds_changed": {"broken": {"As–Se": 1, "As–As": 2}, "made": {"As–As": 1, "As–Se": 1}}, "neighbours_Å": "As 2.45, Se 2.52, Se 3.00", "guest's_Bader_charge_e": -0.09, "cell's_moment_μB": 0, "atoms_within_3.6_Å_of_the_guest_xyz": "As -1.06 -2.18 0.32; Se 1.59 1.95 -0.16; Se -1.42 -0.19 -2.64; As 0.04 1.55 2.96; Se -2.93 1.63 0.59; Se 2.89 -0.79 1.87"}, "cell 2": {"from_its_crystal_eV": 0.24, "charge_correction_in_that_eV": 0.12, "film's_bonds_changed": {"broken": {"As–As": 1, "As–Se": 1}, "made": {"Ge–Se": 1}}, "neighbours_Å": "As 2.47, As 2.53, As 2.59, Se 2.64", "guest's_Bader_charge_e": -0.21, "cell's_moment_μB": 0, "atoms_within_3.6_Å_of_the_guest_xyz": "As -0.71 0.79 2.23; As -1.04 0.78 -2.18; As 1.51 -1.70 1.25; Se 1.62 -1.65 -1.26; Ge -1.58 -1.42 2.89"}}}, "0": {"mean_from_its_crystal_eV": {"r²SCAN": 0.56, "r²SCAN+rVV10": 0.55, "PBEsol": 0.48}, "mean_from_the_free_atom_eV": {"r²SCAN": -2.87, "r²SCAN+rVV10": -3.27, "PBEsol": -3.25, "HSE06": -2.36, "DD-PBE0": -2.39}, "r²SCAN_lowest_sites": {"cell 1": {"from_its_crystal_eV": 0.68, "film's_bonds_changed": {"broken": {"As–Se": 1}}, "neighbours_Å": "Se 2.46, Se 2.47, As 2.56", "guest's_Bader_charge_e": -0.05, "cell's_moment_μB": 1.0, "guest's_Hirshfeld_moment_μB": 0.15, "highest_filled_level": {"over_the_film's_valence_edge_eV": 0.62, "share_on_the_guest": 0.15}, "atoms_within_3.6_Å_of_the_guest_xyz": "Se 1.26 -2.10 0.24; Se -0.40 2.43 -0.04; As -2.10 -0.78 -1.24; As 3.03 0.95 -0.69; Se -0.30 -0.26 3.25; As 1.79 2.65 0.69; Ge 0.26 -2.40 2.31; Se -1.03 -0.65 -3.37"}, "cell 2": {"from_its_crystal_eV": 0.44, "film's_bonds_changed": {"broken": {"As–As": 1, "As–Se": 1}, "made": {"As–Se": 1}}, "neighbours_Å": "As 2.45, As 2.56, Se 2.58", "guest's_Bader_charge_e": -0.16, "cell's_moment_μB": 1.0, "guest's_Hirshfeld_moment_μB": 0.14, "lowest_empty_level": {"over_the_film's_valence_edge_eV": 0.62, "share_on_the_guest": 0.14}, "atoms_within_3.6_Å_of_the_guest_xyz": "As -0.47 0.46 2.36; As -0.78 0.37 -2.41; Se 1.63 -1.59 -1.22; As 2.00 -2.43 1.05; Ge -1.19 -1.83 2.80"}}}, "+1": {"mean_from_its_crystal_eV": {"r²SCAN": 0.49, "r²SCAN+rVV10": 0.48, "PBEsol": 0.2}, "mean_from_the_free_atom_eV": {"r²SCAN": -2.93, "r²SCAN+rVV10": -3.34, "PBEsol": -3.53, "HSE06": -2.47, "DD-PBE0": -2.55}, "r²SCAN_lowest_sites": {"cell 1": {"from_its_crystal_eV": 0.42, "charge_correction_in_that_eV": 0.12, "film's_bonds_changed": "none", "neighbours_Å": "Se 2.44, Se 2.46, Se 3.08", "guest's_Bader_charge_e": 0.04, "cell's_moment_μB": 0, "atoms_within_3.6_Å_of_the_guest_xyz": "Se -1.08 -0.69 -2.07; Se 0.79 0.33 2.31; Se 0.18 3.07 0.09; As -2.82 -0.76 1.21; Se 0.26 -3.19 0.11; Ge -1.31 -0.49 3.17"}, "cell 2": {"from_its_crystal_eV": 0.57, "charge_correction_in_that_eV": 0.11, "film's_bonds_changed": {"broken": {"As–As": 1, "As–Se": 1}, "made": {"As–Se": 1}}, "neighbours_Å": "Se 2.46, As 2.58, As 2.58, Se 2.58", "guest's_Bader_charge_e": -0.02, "cell's_moment_μB": 0, "lowest_empty_level": {"over_the_film's_valence_edge_eV": 0.56, "share_on_the_guest": 0.14}, "atoms_within_3.6_Å_of_the_guest_xyz": "Se 1.92 -1.30 -0.84; As 0.13 0.11 2.57; As -0.35 0.40 -2.52; Se -2.31 1.03 0.53"}}}, "+3": {"mean_from_its_crystal_eV": {"r²SCAN": 2.3, "r²SCAN+rVV10": 2.28, "PBEsol": 1.88}, "mean_from_the_free_atom_eV": {"r²SCAN": -1.13, "r²SCAN+rVV10": -1.54, "PBEsol": -1.86, "HSE06": -0.61, "DD-PBE0": -0.69}, "r²SCAN_lowest_sites": {"cell 1": {"from_its_crystal_eV": 2.27, "charge_correction_in_that_eV": 1.02, "film's_bonds_changed": {"broken": {"As–Se": 1, "Ge–Se": 1}, "made": {"As–Se": 1, "Ge–Se": 1}}, "neighbours_Å": "Ge 2.47, Se 2.53, Se 2.54, Se 2.61, Se 2.99", "guest's_Bader_charge_e": 0.03, "cell's_moment_μB": 0, "lowest_empty_level": {"over_the_film's_valence_edge_eV": -0.19, "share_on_the_guest": 0.17}, "atoms_within_3.6_Å_of_the_guest_xyz": "Ge 1.81 1.63 0.44; Se -0.67 0.54 2.37; Se 0.85 -0.57 -2.33; Se -2.30 -1.18 0.34; Se 1.31 -2.57 0.79; Se -1.42 2.41 -1.61; Ge -1.38 -1.88 2.65"}, "cell 2": {"from_its_crystal_eV": 2.33, "charge_correction_in_that_eV": 1.06, "film's_bonds_changed": {"broken": {"As–As": 1}, "made": {"As–Se": 1}}, "neighbours_Å": "Ge 2.42, Se 2.57, As 2.62, Se 2.65, Se 3.10, Ge 3.10", "guest's_Bader_charge_e": -0.11, "cell's_moment_μB": 0, "lowest_empty_level": {"over_the_film's_valence_edge_eV": -0.14, "share_on_the_guest": 0.13}, "atoms_within_3.6_Å_of_the_guest_xyz": "Ge -1.00 2.16 -0.40; Se -1.74 -0.58 1.81; As 1.56 0.36 -2.08; Se 1.22 -2.30 0.46; Se 2.15 1.14 1.92; Ge 1.23 -2.04 -1.99; Ge 3.05 -0.74 0.81; Se -1.09 -2.37 -2.40"}}}}, "charges_with_no_value": {"+2": "In r²SCAN a hole lies in the film, or in a new bond between its anions, in most or all of the cells."}, "doubts": ["Some of these results are doubtful; see the notes after them."], "notes_on_the_results": {"doubts": ["No lower charge than the stablest was tried.", "At charge −1 in cell 1, the guest binds to or undoes a flaw of the cell's own (As with 4 bonds, Ge with 2 bonds), which may hold some of the charge, and may be rarer in a real film.", "At charge −1 in cell 2, the guest binds to or undoes a flaw of the cell's own (Se with 1 bonds, Se with 3 bonds), which may hold some of the charge, and may be rarer in a real film.", "At charge 0 in cell 1, the guest binds to or undoes a flaw of the cell's own (Se with 1 bonds), which may hold some of the charge, and may be rarer in a real film.", "At charge 0 in cell 2, the guest binds to or undoes a flaw of the cell's own (Se with 1 bonds, Se with 3 bonds), which may hold some of the charge, and may be rarer in a real film.", "At charge +1 in cell 2, the guest binds to or undoes a flaw of the cell's own (Se with 1 bonds, Se with 3 bonds), which may hold some of the charge, and may be rarer in a real film.", "At charge +3 in cell 1, the guest binds to or undoes a flaw of the cell's own (Ge with 2 bonds, Ge with 3 bonds, Se with 3 bonds), which may hold some of the charge, and may be rarer in a real film.", "At charge +3 in cell 2, the guest binds to or undoes a flaw of the cell's own (Ge with 3 bonds, Se with 1 bonds, Se with 3 bonds), which may hold some of the charge, and may be rarer in a real film."]}, "run_times": ["the guest's starting places, by geometry alone, 2 runs: 10 s each on 4 vCPUs (AMD EPYC 9755).", "relaxations with a learned potential, and not DFT, 20 runs (101 atoms): 2 to 10 s each on one shared H100.", "relaxations at each charge, in r²SCAN at the searches' cutoff, in our DFT code, 2 runs (101 atoms): 253 to 296 s each on one H100.", "single points in r²SCAN, then r²SCAN+rVV10, then PBEsol, with the search for lower states, in our DFT code, 10 runs (100 to 101 atoms): 223 to 1,282 s each on 8 vCPUs (AMD EPYC, AMD EPYC 9755, Intel Xeon).", "single points in HSE06, then DD-PBE0, with the search for lower states, in our DFT code, 2 runs (100 atoms): 1,172 to 3,849 s each on 16 vCPUs (AMD EPYC, Intel Xeon).", "single points in HSE06, then DD-PBE0, with the search for lower states, in our DFT code, 8 runs (101 atoms): 48 to 70 s each on one H100.", "relaxations of the film with the guest taken out, in r²SCAN at the searches' cutoff, in our DFT code, 2 runs (100 atoms): 1,642 to 1,948 s each on 4 vCPUs (AMD EPYC 9755).", "single points in r²SCAN, with the search for lower states, in our DFT code (100 atoms): 184 s on 8 vCPUs (AMD EPYC 9755).", "the free atom in r²SCAN, in our DFT code (1 atoms): 26 s on 8 vCPUs (AMD EPYC).", "the free atom in r²SCAN+rVV10, in our DFT code (1 atoms): 33 s on 8 vCPUs (AMD EPYC).", "the free atom in PBEsol, in our DFT code (1 atoms): 16 s on 8 vCPUs (AMD EPYC).", "the free atom in HSE06, in our DFT code (1 atoms): 22 s on 8 vCPUs (AMD EPYC).", "the free atom in DD-PBE0, in our DFT code (1 atoms): 33 s on 8 vCPUs (AMD EPYC 9755).", "the guest's own crystal, relaxed in r²SCAN, in our DFT code (1 atoms): 10 s on 8 vCPUs (AMD EPYC).", "the guest's own crystal, relaxed in r²SCAN+rVV10, in our DFT code (1 atoms): 11 s on 8 vCPUs (AMD EPYC).", "the guest's own crystal, relaxed in PBEsol, in our DFT code (1 atoms): 8 s on 8 vCPUs (AMD EPYC)."]}